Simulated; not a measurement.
{"material": "amorphous Hf₂La₂O₇ on Si₃Ge", "family": "amorphous insulators on silicon, germanium and other cubic channels", "design": {"channel": "Si3Ge", "host": "Hf", "guest": "La", "share": 0.5, "nitrogen": 0}, "what": "band alignment of amorphous Hf₂La₂O₇ and Si₃Ge(001), as the mean of 10 stacks", "method": "A stack is periodic, with two abrupt interfaces on Si₃Ge(001), and has no native oxide, interlayer, hydrogen or fixed charge. The insulator has just enough extra anions to take the electrons of the faces' cut bonds. The channel is an unstrained, ordered cell of eight atoms, and not a random alloy. The insulator was melted and quenched between the faces by the learned potential PET-MAD, with every mass set to 25 u, under restraints that keep the channel whole, its back bonds free of anions, the anions apart and the film unpolarised. Then r²SCAN relaxed it for up to about eight steps at one k-point, with the channel's inner planes held, and lined up the two sides by the potentials at their atoms. The insulator's edges are medians over 6 cells of the glass alone, which PET-MAD quenched and r²SCAN relaxed. They are from PBE0 with 1/ε∞ of exact exchange, in one snapshot of PET-MAD's zero-point and 300 K vibrations. The channel's edges are HSE06's at r²SCAN's lattice, with the valence edge raised as spin–orbit coupling raises r²SCAN's. The code is our DFT code, but for the channel's lattice and spin–orbit shift and the glass's ε∞, which are VASP's. The optical permittivity is from r²SCAN in VASP.", "check_against_measurements": {"summary": "This method failed its check, against internal photoemission from one group on 12 channels and photoemission from seven groups on silicon. Between channels, a change in the insulator's conduction edge over the channel's valence edge was 0.68 eV off (root mean square), where 0.5 was allowed and predicting no change gives 0.70. A change of insulator was 0.69 eV off for electrons, against 0.64, and 0.87 for holes, against 0.92. Without silica, both were about twice as far off as predicting no change. Against internal photoemission, the conduction edges of insulators other than silica lay 0.5 eV too low on silicon, on average, and 0.5 eV too high on germanium. Barriers for holes were 0.7 eV too high on average, and Al₂O₃'s and HfO₂'s on silicon 0.9 to 2.3 eV too high. Nine of the alloy channels weren't compared, SiGe among them. The channel's gap, which the barrier for electrons subtracts, is unchecked, as are the density, the permittivity and the bonds.", "properties": {}}, "caveats": ["The potential feels no long-range field, and it sets where the ions near the interface end up, and so the interface's dipole. Melting eight pairs again in r²SCAN moved their mean barriers by up to 0.7 eV, and the standard errors leave that out.", "A stack has a gap if r²SCAN gives it over 0.3 eV at its one k-point. The others are averaged in, and the mean is unsound if they are the majority.", "By our own rule, a cell is partly crystallised if its cations' strongest Bragg peak is over half a perfect crystal's. Glassy ones have 0.15 to 0.4 of it, and some lie between.", "The hybrid's gaps of these glasses can miss those of real films by about 2 eV either way. Silica's is 9.9 eV against a measured 8.9 (Afanas'ev and Stesmans, 2000)."], "against_photoemission": "This very pair wasn't compared. In the check's Al₂Hf₂O₇ on Si, the insulator's conduction edge over the channel's valence edge is 0.76 eV below one group's measured value, and the barrier for holes is 1.77 eV above one group's measured value. In the check's AlLaO₃ on Si, the insulator's conduction edge over the channel's valence edge is within 0.1 eV of one group's measured value, and the barrier for holes is 0.36 eV above what follows from that group's gap of the insulator. In the check's HfO₂ on Si, the insulator's conduction edge over the channel's valence edge is 0.65 eV below the median of 3 series of measurements (whose values span 0.1 eV), and the barrier for holes is 1.12 eV above the median of 6 series of measurements (whose values span 0.6 eV). In the check's Hf₀.₇Si₀.₃O₂ on Si, the insulator's conduction edge over the channel's valence edge is 0.37 eV below the median of 2 series of measurements (whose values span 0.5 eV), and the barrier for holes is 1.20 eV above the median of 2 series of measurements (whose values span 0.6 eV). In the check's Hf₀.₉Si₀.₁O₂ on Si, the insulator's conduction edge over the channel's valence edge is 0.25 eV below one group's measured value, and the barrier for holes is 0.63 eV above one group's measured value. In the check's LaLuO₃ on Si, the insulator's conduction edge over the channel's valence edge is 0.12 eV below one group's measured value, and the barrier for holes is 0.21 eV above what follows from that group's gap of the insulator. In the check's LaScO₃ on Si, the insulator's conduction edge over the channel's valence edge is 0.18 eV below one group's measured value, and the barrier for holes is within 0.1 eV of what follows from that group's gap of the insulator. This design may miss by another amount.", "percent_of_stacks_with_a_gap": 90.0, "channel_gap_ev": 0.915, "values": {"electron_barrier_ev": 1.914, "hole_barrier_ev": 2.938, "insulator_gap_ev": 5.767, "density_g_cm3": 7.391, "optical_permittivity": 4.081}, "standard_errors_of_sampling": {"electron_barrier_ev": 0.099, "hole_barrier_ev": 0.087, "insulator_gap_ev": 0.07, "density_g_cm3": 0.074, "optical_permittivity": 0.04}, "standard_deviation_between_stacks_ev": 0.222, "with_the_glass_edges_from": {"r2scan": {"electron_barrier_ev": 1.305, "hole_barrier_ev": 2.01}, "hse06": {"electron_barrier_ev": 1.676, "hole_barrier_ev": 2.703}, "dielectric_dependent_pbe0_at_rest": {"electron_barrier_ev": 2.018, "hole_barrier_ev": 3.058}}, "partly_crystallised_but_counted_with_the_rest": {"stacks": "0 of 10", "cells_of_the_glass": "1 of 6"}, "definitions": "The barrier for holes is the channel's valence edge less the insulator's, and that for electrons is the insulator's conduction edge less the channel's. By our own rule, the glass's valence edge passes over one filled level for every 20 anions, which in oxides usually puts it 0.2 to 0.7 eV under the highest, and with nitrogen can put it further. Its conduction edge passes over up to as many empty levels that are spread over fewer than ten atoms.", "run_times": ["r²SCAN and HSE06 on the channel's crystal in our DFT code (8 atoms): 120 s on 16 vCPUs (Intel Xeon).", "melt, quench and vibrations of the glass with PET-MAD, 6 runs (99 atoms): 818 to 2,254 s each on 4 vCPUs (AMD EPYC, Intel Xeon).", "r²SCAN relaxation of the glass in our DFT code, 6 runs (99 atoms): 129 to 934 s each on 16 vCPUs (AMD EPYC, Intel Xeon).", "levels of the glass in our DFT code, once with HSE06 and twice with dielectric-dependent PBE0, 6 runs (99 atoms): 466 to 1,230 s each on 16 vCPUs (AMD EPYC, Intel Xeon).", "melt and quench of the insulator on the channel with PET-MAD, 10 runs (214 atoms): 707 to 1,330 s each on 16 vCPUs (AMD EPYC, Intel Xeon).", "r²SCAN relaxation of the stack in our DFT code, 10 runs (214 atoms): 300 to 635 s each on 16 vCPUs (AMD EPYC, Intel Xeon)."]}